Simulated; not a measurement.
{"formula": "K3FeO4", "space_group": "Pnma", "property": "magnetic ordering temperature, exchange couplings and magnons", "method": {"name": "r²SCAN+U (U = 2.5 eV on Fe) fit to collinear orders' energies, with a classical Monte Carlo", "program": "The DFT code and UppASD 6.0.2", "known_error": "On oxides and fluorides with a U it was mostly too low, and came within a quarter of the measured ordering temperature for 7 of 9 in our first test but only 1 of 11 in a second, where it gave 0.1 to 2 times the measured one, and it was far too high for a ferromagnetic iodide."}, "notes": ["These values belong to the calculated collinear order, which may well not be the real one, and another order would have others.", "The couplings are from the energies of collinear orders, with the relaxed crystal held. 20 runs were made, in cells of up to 64 atoms. The k-meshes have 16 to 36 points.", "The Curie–Weiss temperature is much rougher than an ordering temperature, and can have the wrong sign where couplings compete.", "A coupling's neighbours are the number of such pairs that an atom of its first site has, on average.", "With the same couplings, quantum spins S would have mean-field and Curie–Weiss temperatures (S + 1)/S times as large as these classical ones.", "With a U the couplings and magnons may still be too strong. Classical spins order too low, which can hide that in the temperature.", "The remaining notes are on the crystal's structure and ground state.", "In our tests on oxides, the gap in r²SCAN with a U missed measured ones by 0.5 eV on average, and was about as often too wide as too narrow.", "r²SCAN+U can choose the wrong magnetic order, or give one to a crystal that really has none."], "caution": "The crystal's structure or ground state is in some doubt; see the notes after the results.", "structure": {"cell": {"a": 7.643, "b": 9.036, "c": 7.786}, "sites": [["K", "4c", 0.1703, 0.25, 0.0571], ["K", "8d", 0.0355, 0.5354, 0.2807], ["Fe", "4c", 0.2269, 0.25, 0.5079], ["O", "4c", 0.0216, 0.25, 0.4233], ["O", "4c", 0.214, 0.25, 0.7255], ["O", "8d", 0.185, 0.5786, 0.9581]], "relaxed_in": "r²SCAN+U (U = 2.5 eV on Fe)", "starting_structure": "a measured one from the Crystallography Open Database"}, "values": {"curie_temperature_K": 5.4, "mean_field_temperature_K": 9.0, "curie_weiss_temperature_K": 9.0, "model_keeps_the_order": true, "magnon_bandwidth_meV": 4.0, "spin_wave_stiffness_meV_Å2": 4.3, "exchange_stiffness_pJ_per_m": 0.04, "mean_spins_with_what_they_induce_μB": {"Fe": 3.0}, "chief_couplings": [{"pair": "Fe–Fe", "distance_Å": 5.37, "neighbours": 2, "J_meV": 0.08}, {"pair": "Fe–Fe", "distance_Å": 5.54, "neighbours": 2, "J_meV": -0.29}, {"pair": "Fe–Fe", "distance_Å": 5.7, "neighbours": 2, "J_meV": 0.1}, {"pair": "Fe–Fe", "distance_Å": 5.97, "neighbours": 4, "J_meV": 0.31}, {"pair": "Fe–Fe", "distance_Å": 6.15, "neighbours": 2, "J_meV": 0.78}, {"pair": "Fe–Fe", "distance_Å": 7.64, "neighbours": 2, "J_meV": -0.02}, {"pair": "Fe–Fe", "distance_Å": 9.04, "neighbours": 2, "J_meV": -0.09}]}, "ground_state": {"method": "r²SCAN+U", "program": "dft", "energy_above_hull_meV_per_atom": 3, "magnetic_order": "ferromagnetic", "kind_of_order_is_decided_in_this_method": false}, "notes_on_the_results": {"notes": ["They are fitted to E = −Σ J e·e over pairs of unit vectors, so a positive J favours parallel spins. There are 8 couplings, out to 9.0 Å, which take in those of longer bonds. Of the couplings, 1 is too small to tell from none, and taken as none. The fit misses the energies by 0.00 meV per spin, where those energies span 3.0 meV per spin.", "All of one atom's couplings add up to: Fe +2.33 meV.", "In the model this order is stable against every small turn, so no spiral, canting or other order lies lower.", "The magnons are from linear spin-wave theory without anisotropy. Their stiffness is the geometric mean of three principal values that run from 2.0 to 16 meV Å².", "The remaining notes are on the crystal's structure and ground state.", "The magnetic order is undecided, since the lowest states are too close to rank with confidence.", "The gap depends on the order: in r²SCAN+U and on the same k-points, another state, with opposed spins and no net moment, has a gap that is 0.13 eV wider."]}, "run_times": {"this_property": ["r²SCAN+U single point, 20 runs (spin-polarised): from 21 s (32 atoms, 36 k-points) to 60 s (64 atoms, 16 k-points) on 16 vCPUs (AMD EPYC), summing to 12 min.", "UppASD, classical Heisenberg Monte Carlo temperature scan with the model's ground state and spin waves (4 spins and 32 couplings per cell, supercells of some thousands of spins): 17 s on 16 vCPUs (Intel Xeon).", "Together these used 3.2 vCPU-hours."]}}